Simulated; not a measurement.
{"formula": "Li10Se4S", "space_group": "R-3m", "property": "band gap", "method": {"name": "HSE06, without phonons or spin–orbit coupling, but for the values that name the coupling", "program": "dft", "known_error": "In our tests on 150 semiconductors to which it gave 1 to 4 eV, HSE06 missed the measured gap by 0.3 eV on average, and was up to about 1 eV too narrow in ionic ones."}, "notes": ["The change that spin–orbit coupling makes to the gap is from HSE06 made self-consistent with it.", "In our tests on 16 gaps under 4 eV, HSE06 with the coupling was 0.2 eV narrower than measured on average, and it can be 1 eV narrower in an ionic crystal.", "Coordinates of k are in the reciprocal axes of the conventional cell."], "values": {"band_gap_eV": 3.82, "gap_type": "indirect", "valence_top_at": "Γ", "conduction_bottom_at": "zone-boundary point k = (0, 0.5, 1)", "least_direct_gap_eV": 4.46, "least_direct_gap_at": "Γ", "band_gap_with_spin_orbit_eV": 3.68, "least_direct_gap_with_spin_orbit_eV": 4.32}, "structure": {"cell": {"a": 4.192, "c": 51.313}, "sites": [["Li", "6c", 0, 0, 0.0479], ["Li", "6c", 0, 0, 0.1499], ["Li", "6c", 0, 0, 0.2511], ["Li", "6c", 0, 0, 0.3484], ["Li", "6c", 0, 0, 0.4492], ["Se", "6c", 0, 0, 0.2005], ["Se", "6c", 0, 0, 0.3986], ["S", "3a", 0, 0, 0]], "relaxed_in": "r²SCAN", "starting_structure": "a calculated one from the Alexandria database"}, "ground_state": {"method": "r²SCAN", "program": "dft", "energy_above_hull_meV_per_atom": 4, "band_gap_eV": 3.47, "magnetic_order": "none"}, "run_times": {"this_property": ["HSE06 single point with band energies (15 atoms, 25 k-points, bands at 3 k-points): 13 s on 16 vCPUs (Intel Xeon).", "r²SCAN+SOC single point with band energies (15 atoms, 25 k-points, with a search for the band edges over many further k-points): 15 s on 16 vCPUs (Intel Xeon).", "HSE06+SOC single point with band energies (15 atoms, 25 k-points, bands at 1 k-point): 1.8 min on 16 vCPUs (Intel Xeon).", "Together these used 37 vCPU-minutes."]}}